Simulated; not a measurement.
{"formula": "LaPt4In6", "space_group": "I-42m", "property": "relaxed structure and formation energy", "method": {"name": "r²SCAN", "program": "our DFT code", "known_error": "On alloys and other crystals with few anions or none in our tests, it missed measured formation enthalpies by 0.05 eV per atom and volumes by 1.5% on average. Its competing phases and elements may have used any of our builds. Put on one zero, their energies agreed within 0.13 meV per atom in nine of ten, but about one magnetic run in fifty ended in another state."}, "notes": ["A learned potential took the relaxation's first steps, and DFT finished it. No distortion of lower symmetry was looked for, except any that an order of spins or orbitals brings, so the crystal may be unstable against one.", "The values with spin–orbit coupling rest on a further run, with no atom moved. All the others leave it out. In our tests on six compounds, our DFT code and VASP differed by 0.01 eV per atom on average in the coupling's effect on the formation energy.", "The hull is built from a list of measured and predicted phases of these elements, in the same method. Most of those were relaxed by a learned potential and then loosely by DFT, which in a few left the potential's cell as it was.", "In our tests the cohesive energies of 22 transition metals missed by 0.4 eV per atom on average, and a compound carries its elements' errors in proportion.", "The states at the Fermi level are averaged over about 0.1 eV.", "A label such as In1 counts that element's sites, in the structure's order.", "The formation energy is relative to double hcp La, fcc Pt and tetragonal In.", "Our list of phases has no other structure of this formula, so none was compared."], "values": {"formation_energy_eV_per_atom": -0.748, "energy_above_hull_meV_per_atom": 9, "cohesive_energy_eV_per_atom": 4.48, "band_gap_eV": 0.0, "states_at_fermi_level_per_eV_per_atom": 0.18, "unenhanced_sommerfeld_coefficient_mJ_per_K2_per_mol_of_atoms": 0.42, "density_g_per_cm3": 10.8, "volume_Å3_per_atom": 22.47, "magnetic_order": "none", "formation_energy_with_spin_orbit_eV_per_atom": -0.729, "band_gap_with_spin_orbit_eV": 0.0, "states_at_fermi_level_with_spin_orbit_per_eV_per_atom": 0.18, "dimensions_of_bonding": 3, "is_polar": false, "nearest_neighbours_Å": {"Pt–In": 2.65, "La–Pt": 3.25}, "neighbours": {"La": "4 Pt at 3.25 Å and 12 In (4 at 3.41, 4 at 3.52 and 4 at 3.86 Å)", "Pt": "6 In at 2.65 to 2.80 Å, 2 Pt at 2.99 Å and 1 La at 3.25 Å", "In1": "4 Pt at 2.69 Å, 4 In at 3.31 Å and 2 La at 3.52 Å", "In2": "4 Pt (1 at 2.65, 1 at 2.77 and 2 at 2.80 Å), 3 In (2 at 3.31 and 1 at 3.39 Å) and 2 La at 3.41 and 3.86 Å [4 more In at 3.82 Å]"}, "lowest_mixture_of_other_formulas": [{"formula": "PtIn2", "space_group": "Fm-3m", "share_of_atoms": 0.545, "formation_energy_eV_per_atom": -0.608, "structure_is_from": "the Materials Project"}, {"formula": "LaPt2In2", "space_group": "P2_1/m", "share_of_atoms": 0.455, "formation_energy_eV_per_atom": -0.937, "structure_is_by_analogy": true}], "energy_above_that_mixture_meV_per_atom": 9}, "structure": {"cell": {"a": 7.049, "c": 9.95}, "sites": [["La", "2a", 0, 0, 0], ["Pt", "8i", 0.1831, 0.1831, 0.4247], ["In", "4c", 0, 0.5, 0], ["In", "8i", 0.1701, 0.1701, 0.703]], "relaxed_in": "r²SCAN", "before_relaxation": {"source": "a calculated one from the Alexandria database", "space_group": "I-42m", "cell": {"a": 7.09, "c": 10.054}, "sites": [["La", "2a", 0, 0, 0], ["Pt", "8i", 0.1824, 0.1824, 0.4255], ["In", "4c", 0, 0.5, 0], ["In", "8i", 0.1706, 0.1706, 0.7045]]}}, "notes_on_the_results": {"notes": ["The relaxed crystal is itself among the listed phases, one from Alexandria.", "No lower state came from starting with parallel spins."]}, "run_times": {"relaxation_and_ground_state": ["The learned potential PET-MAD, first guess at the structure, which DFT may not use (11 atoms): 14 s on 4 vCPUs (AMD EPYC).", "Our DFT code, r²SCAN single point, 3 runs (11 atoms): from 10 s (5×5×5 k-mesh, light settings) to 21 s (5×5×5 k-mesh, spin-polarised, light settings) on 4 vCPUs, summing to 45 s.", "Our DFT code, r²SCAN single point (11 atoms, 5×5×5 k-mesh, spin-polarised, light settings): 3 s on one H100 GPU.", "Our DFT code, r²SCAN single point (11 atoms, 7×7×7 k-mesh): 15 s on 16 vCPUs (Intel Xeon).", "Our DFT code, r²SCAN relaxation (11 atoms, 192 k-points, 5 steps): 39 s on 4 vCPUs (Intel Xeon 6975P-C).", "Our DFT code, r²SCAN single point with band energies (11 atoms, 192 k-points, bands at 106 k-points): 3 s on one H100 GPU.", "Our DFT code, r²SCAN single point with density of states (11 atoms, 75 k-points, 600-point k-mesh for the density of states): 17 s on 4 vCPUs (AMD EPYC 9R45).", "Our DFT code, r²SCAN+SOC single point with density of states (11 atoms, 75 k-points, 600-point k-mesh for the density of states): 39 s on 16 vCPUs (AMD EPYC).", "Together these used 22 vCPU-minutes and 6 s of an H100."]}}